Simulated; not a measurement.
{"formula": "C9H10O3", "space_group": "P2_1", "property": "orbital make-up of the electronic states", "method": {"name": "r²SCAN+rVV10, with Löwdin's projections of the states", "program": "our DFT code", "known_error": "In our tests on 61 crystals, our DFT code and VASP agreed within 0.05 eV on a centre and 1 point on a share nine times in ten, but another choice of orbitals often changes a share by 10 to 60% of itself, and typically moves a centre by 0.1 eV, or by 0.3 for an early metal's d and 0.7 for a metal's p."}, "notes": ["Our DFT code projects the states on free atoms' orbitals, made orthogonal by Löwdin's method, and our own script averages over energy, so counts and shares are approximate.", "A shell's centre is the mean energy of the middle 80% of its filled states, over all its element's atoms, and its marks are the means around their 10% and 90% points. Its count includes its share of the bonds, so a formally empty shell has one too.", "What a shell has below the lowest energy that is counted, as in the 2s bands of N, O and F, is left out, so its count can be short.", "Energies are from the valence-band top, and states are counted down to −12 eV. A shell may have gaps between its marks, so its centre is a mean and needn't be a level. Weight in a distant band can pull a mark far out, and the centre too.", "The shares of the highest filled and the lowest empty state are means over any states that are degenerate with them. Those within 0.3 eV can differ, since a flatter band nearby can outweigh that state.", "The rest of the states lies in shells that aren't named, such as most elements' outer s, or in no orbital, as between the atoms.", "The remaining notes are on the crystal's structure and ground state.", "In a crystal of molecules, the gap in r²SCAN+rVV10 was typically 35 to 45% narrower than by G₀W₀ in our tests."], "values": {"filled_shells": {"C 2p": {"electrons_per_atom": 2.7, "centre_eV": -4.93, "lower_mark_eV": -9.2, "upper_mark_eV": -1.1}, "H 1s": {"electrons_per_atom": 0.6, "centre_eV": -5.57, "lower_mark_eV": -9.8, "upper_mark_eV": -3.1}, "O 2p": {"electrons_per_atom": 4.4, "centre_eV": -4.76, "lower_mark_eV": -9.0, "upper_mark_eV": -1.8}}, "shares_within_0.3_eV_of_the_valence_band_top_percent": {"C 2p": 73, "O 2p": 25, "H 1s": 1, "the rest": 2}, "shares_within_0.3_eV_of_the_conduction_band_bottom_percent": {"C 2p": 64, "O 2p": 21, "H 1s": 6, "the rest": 9}, "shares_of_the_highest_filled_state_percent": {"C 2p": 69, "O 2p": 28, "H 1s": 1, "the rest": 2}, "shares_of_the_lowest_empty_state_percent": {"C 2p": 67, "O 2p": 17, "H 1s": 6, "the rest": 9}}, "structure": {"cell": {"a": 8.449, "b": 4.727, "c": 9.889, "beta": 91.33}, "sites": [["C", "2a", 0.0095, 0, 0.1671], ["C", "2a", 0.0282, 0.6862, 0.36], ["C", "2a", 0.053, 0.3942, 0.714], ["C", "2a", 0.1548, 0.8984, 0.1245], ["C", "2a", 0.1715, 0.5845, 0.315], ["C", "2a", 0.2362, 0.6902, 0.1969], ["C", "2a", 0.2805, 0.699, 0.7245], ["C", "2a", 0.3755, 0.5931, 0.8466], ["C", "2a", 0.3909, 0.8215, 0.6205], ["H", "2a", 0.0229, 0.107, 0.5478], ["H", "2a", 0.0506, 0.6609, 0.8925], ["H", "2a", 0.204, 0.9864, 0.0333], ["H", "2a", 0.2023, 0.8674, 0.7597], ["H", "2a", 0.2326, 0.4211, 0.3729], ["H", "2a", 0.3474, 0.6078, 0.1616], ["H", "2a", 0.3203, 0.9012, 0.5351], ["H", "2a", 0.4275, 0.2706, 0.9535], ["H", "2a", 0.459, 0.9943, 0.6654], ["H", "2a", 0.4714, 0.6588, 0.5845], ["O", "2a", 0.1921, 0.481, 0.6596], ["O", "2a", 0.3584, 0.3244, 0.8738], ["O", "2a", 0.4621, 0.7557, 0.9102]], "relaxed_in": "r²SCAN+rVV10", "starting_structure": "a measured one from the Crystallography Open Database"}, "ground_state": {"method": "r²SCAN+rVV10", "program": "our DFT code", "energy_above_hull_meV_per_atom": 180, "magnetic_order": "none"}, "notes_on_the_results": {"notes": ["The remaining notes are on the crystal's structure and ground state.", "Its volume ends 5% smaller than in the measured structure from which it began. The calculation leaves out thermal and zero-point expansion."]}, "run_times": {"this_property": ["Our DFT code, r²SCAN+rVV10 single point with density of states (44 atoms, 54 k-points, 504-point k-mesh for the density of states): 98 s on 16 vCPUs (AMD EPYC)."]}}